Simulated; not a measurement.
{"formula": "MgSc2Te4", "space_group": "Fd-3m", "property": "band gap", "method": {"name": "HSE06, without phonons or spin–orbit coupling, but for the values that name the coupling", "program": "dft", "known_error": "In our tests on 150 semiconductors to which it gave 1 to 4 eV, HSE06 missed the measured gap by 0.3 eV on average, and was up to about 1 eV too narrow in ionic ones."}, "notes": ["The change that spin–orbit coupling makes to the gap is from HSE06 made self-consistent with it.", "In our tests on 16 gaps under 4 eV, HSE06 with the coupling was 0.2 eV narrower than measured on average, and it can be 1 eV narrower in an ionic crystal."], "values": {"band_gap_eV": 1.13, "gap_type": "direct", "valence_top_at": "Γ", "conduction_bottom_at": "Γ", "least_direct_gap_eV": 1.13, "band_gap_with_spin_orbit_eV": 0.81, "least_direct_gap_with_spin_orbit_eV": 0.81}, "structure": {"origin_choice": 2, "cell": {"a": 12.054}, "sites": [["Mg", "8a", 0.125, 0.125, 0.125], ["Sc", "16d", 0.5, 0.5, 0.5], ["Te", "32e", 0.2573, 0.2573, 0.2573]], "relaxed_in": "r²SCAN+rVV10", "starting_structure": "a calculated one, made by putting other elements into a structure from the Materials Project or the Crystallography Open Database and relaxing it with the learned potential PET-OMat"}, "ground_state": {"method": "r²SCAN+rVV10", "program": "dft", "energy_above_hull_meV_per_atom": 8, "band_gap_eV": 0.74, "band_gap_with_spin_orbit_eV": 0.45, "magnetic_order": "none"}, "run_times": {"this_property": ["HSE06 single point, 2 runs (14 atoms): 14 s (2×2×2 k-mesh) and 19 s (4×4×4 k-mesh) on 16 vCPUs (AMD EPYC).", "HSE06+SOC single point (14 atoms, 2×2×2 k-mesh): 41 s on 16 vCPUs (AMD EPYC).", "Together these used 20 vCPU-minutes."]}}